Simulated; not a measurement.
{"formula": "PdPuI6", "space_group": "C2/m", "property": "magnetic ground state among collinear orders", "method": {"name": "r²SCAN+rVV10", "program": "dft", "known_error": "On compounds of Ce, Yb and the actinides in our tests, it told rightly whether a magnet has a net moment or is an antiferromagnet in 29 of 41, and gave moments to 30 of 43 that have no magnetic order."}, "notes": ["The moments are spins alone, and a site's is that within a sphere whose radius is about 0.4 of its atom's shortest bond.", "A label such as I1 counts that element's sites, in the structure's order.", "The values with spin–orbit coupling rest on a further run, with no atom moved and the spins started along c. All the others leave it out. A small change in an actinide's spin doesn't show that the coupling matters little.", "A partly filled 5f shell has several states in r²SCAN, and a calculation can end in one that is up to 0.1 eV per atom above the lowest, with another gap and another ranking of the magnetic orders.", "The moments on plutonium are the spins alone, without the orbital moment, which opposes the spin and is usually as large or larger. The real moments on plutonium, and their order, may be quite different, or they may vanish. With five 5f electrons plutonium's real moment is about 1 μB at most, and with six it is zero, so a larger spin here doesn't mean a larger real moment.", "r²SCAN puts the filled 5f levels of plutonium too high and the empty ones too low, so the real gap may be much wider than r²SCAN's, as it was by 1.5 to 2 eV in our tests of three dioxides."], "caution": "Some of these results are doubtful; see the notes after them.", "values": {"magnetic_order": "antiferromagnetic", "kind_of_order_is_decided_in_this_method": true, "net_moment_μB_per_formula_unit": 0.0, "site_moments_μB": {"Pu": [4.49, -4.49], "I1": [0.13, -0.13], "I2": [0.04, -0.04]}, "with_spin_orbit": {"sizes_of_spin_moments_μB": {"Pu": 4.28}}, "without_it_on_the_same_k_points": {"sizes_of_spin_moments_μB": {"Pu": 4.5}}, "list_of_orders": [{"order": "the ground state's order (spins opposed in none of the Pu–Pu pairs at 7.06 Å, none at 7.50 Å and all at 7.54 Å)", "energy_meV_per_magnetic_atom": -6.9}, {"order": "spins opposed in half of the Pu–Pu pairs at 7.06 Å, all at 7.50 Å and none at 7.54 Å", "energy_meV_per_magnetic_atom": -6.1}, {"order": "spins opposed in all of the Pu–Pu pairs at 7.06 Å, none at 7.50 Å and all at 7.54 Å", "energy_meV_per_magnetic_atom": -5.9}, {"order": "spins opposed in half of the Pu–Pu pairs at 7.06 Å, all at 7.50 Å and all at 7.54 Å", "energy_meV_per_magnetic_atom": -0.8}, {"order": "parallel spins", "energy_meV_per_magnetic_atom": 0}]}, "structure": {"cell": {"a": 7.485, "b": 11.98, "c": 7.524, "beta": 112.67}, "sites": [["Pd", "2a", 0, 0, 0], ["Pu", "2d", 0, 0.5, 0.5], ["I", "4i", 0.2712, 0, 0.7394], ["I", "8j", 0.2104, 0.1624, 0.2243]], "relaxed_in": "r²SCAN+rVV10", "starting_structure": "a guess, made by putting other elements into a known structure and scaling its cell"}, "ground_state": {"method": "r²SCAN+rVV10", "program": "dft", "energy_above_hull_meV_per_atom": 64}, "notes_on_the_results": {"notes": ["By their coarse meshes of k-points, the list's energies can be several meV off.", "The crystal's relaxation moved far from the starting structure.", "Started from a learned potential's guess instead, DFT relaxes the crystal into another form, with space group C2/m and 39.11 Å³ per atom, which is 5 meV per atom lower. That form is antiferromagnetic, with moments of up to 4.42 μB within atomic spheres.", "Spins are parallel out to 7.48 Å, and opposed in all of the Pu–Pu pairs at 7.52 Å and in all at 8.32 Å. The spins form alternating (001) layers, 6.9 Å apart. With its spins parallel, the net moment is 4.00 μB per formula unit, which counts the spin outside the spheres too.", "This is the lowest state found from ten collinear starts. The list's distances and energies, per Pu, are from rougher runs with fewer k-points, on the structure relaxed from parallel spins. With the two compared states relaxed and with the full k-points, this state lies 6.9 meV per Pu below parallel spins. The list leaves out further states, from +0.8 up.", "The ground state's band edges weren't searched for again with spin–orbit coupling, so its gap with that may be too wide."]}}